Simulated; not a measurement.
{"formula": "NdFe3(BO3)4", "space_group": "R32", "property": "lattice thermal conductivity", "of": {"temperature_K": 300}, "method": {"name": "the phonons' Boltzmann equation with three-phonon, four-phonon and isotope scattering but none by spins, and wave-like tunnelling between branches, on forces from r²SCAN+U", "program": "Our DFT code, phono3py 4.13 and FourPhonon 1.3, with our own scripts for the force constants", "known_error": "In our test of r²SCAN near 300 K on 44 crystals that are bonded in three dimensions, it lay typically 13% above single crystals' measured values and 50% above polycrystals', and one in ten was off by a factor of 2. None of those was a metal or a magnet, or held hydrogen."}, "notes": ["The conductivity is a mean over directions, for the perfect lattice as it is at 0 K, whether or not that survives to this temperature.", "The force constants were fitted to the forces in 36 randomly displaced supercells, with Born charges found by perturbation theory in our DFT code with PBEsol+U, on the crystal as relaxed in that, with a U of 3.5 eV on Fe.", "The forces are those of the antiferromagnetic state that was calculated, at 0 K. Heat that the spins carry is left out, and so is their scattering of phonons. That scattering would lower the lattice's part, above all where the spins are disordered. In our test at 300 K, MnF₂, MnO and MnTe, and NiO and Fe₂O₃ with a U, came out at 0.7 to 1.4 times their measured conductivities, but Cr₂O₃ at 3.4 times.", "The strongest bonds set the cubic forces' share, which says little of a loosely held atom.", "The carriers' medians are weighted by the heat that each mode carries, and that of the free path needn't be the product of the other two. These medians follow whichever modes still carry the heat, so more scattering can raise them.", "Branches are counted from the lowest at each wavevector.", "The phonons' mesh has 375 wavevectors, and a listed mode's share of the heat is that of all its equivalent wavevectors together. The modes nearest Γ also stand for the longer waves that the mesh misses, so their shares, and those of the lowest frequencies, depend on the mesh. The four-phonon rates are sampled at random, so the lifetime and share of a mode that is scattered mostly that way can be far off.", "Tunnelling between branches is in the conductivity, and is left out of the shares of the heat and of the medians.", "The 4f levels of Nd, which scatter phonons and hold heat in a real crystal, are left out.", "An element's sites are numbered in the order in which the structure lists them.", "The heat capacity and the diffusivity too are the vibrations' alone.", "Wavevectors q are in the reciprocal axes of the conventional cell.", "Our tests of these vibrations against measurement had no crystal with a partly filled 4f shell in the core.", "The remaining notes are on the crystal's structure and ground state.", "Nd is calculated as trivalent, with its 4f electrons held in the core, so their moment and levels are left out. Its PAW file is pslibrary's, regenerated with an added f projector that was set by agreement with VASP.", "In our tests on oxides, the gap in r²SCAN with a U missed measured ones by 0.5 eV on average, and was about as often too wide as too narrow.", "r²SCAN+U can choose the wrong magnetic order, or give one to a crystal that really has none."], "values": {"conductivity_W_per_m_K": 3.8, "conductivity_by_axis_W_per_m_K": {"a": 3.6, "b": 3.6, "c": 4.1}, "isotopically_pure_conductivity_W_per_m_K": 3.8, "conductivity_in_100_nm_grains_W_per_m_K": 3.3, "conductivity_by_axis_within_one_100_nm_grain_W_per_m_K": {"a": 3.1, "b": 3.1, "c": 3.6}, "frequency_below_which_heat_is_carried_in_100_nm_grains_cm-1": {"50%": 94, "90%": 236}, "percent_of_heat_by_the_lowest_three_branches_in_100_nm_grains": 46, "lattice_thermal_diffusivity_mm2_per_s": 1.5, "isochoric_heat_capacity_MJ_per_m3_K": 2.59, "heat_carriers": {"median_free_path_nm": 8.5, "median_speed_km_per_s": 2.7, "median_lifetime_ps": 3.0, "percent_of_heat_capacity_that_carries_half_the_heat": 2.9}, "frequency_below_which_heat_is_carried_cm-1": {"50%": 82, "90%": 225}, "percent_of_heat_by_frequency_cm-1": {"0 to 50": 20, "50 to 100": 37, "100 to 150": 19, "150 to 200": 9, "200 to 250": 8, "250 to 300": 3, "over 300": 5}, "percent_of_heat_by_branch": {"1": 15, "2": 23, "3": 10, "4": 13, "5": 8, "6": 5, "7 to 60": 24}, "modes_that_carry_the_most_heat": [{"branch": 2, "at": "q = (1/5, 0, 0)", "equivalent_wavevectors": 6, "frequency_cm-1": 33, "speed_km_per_s": 4.0, "lifetime_ps": 22, "percent_of_heat": 5.9}, {"branch": 4, "at": "q = (1/5, 0, 0)", "equivalent_wavevectors": 6, "frequency_cm-1": 61, "speed_km_per_s": 5.6, "lifetime_ps": 7.2, "percent_of_heat": 3.9}, {"branch": 4, "at": "q = (0, 1/5, 1/5)", "equivalent_wavevectors": 6, "frequency_cm-1": 74, "speed_km_per_s": 4.9, "lifetime_ps": 6.6, "percent_of_heat": 2.5}, {"branch": 1, "at": "q = (1/5, 0, 0)", "equivalent_wavevectors": 6, "frequency_cm-1": 24, "speed_km_per_s": 3.0, "lifetime_ps": 16, "percent_of_heat": 2.5}, {"branch": 2, "at": "q = (1/5, 0, 1/5)", "equivalent_wavevectors": 6, "frequency_cm-1": 43, "speed_km_per_s": 3.0, "lifetime_ps": 17, "percent_of_heat": 2.4}, {"branch": 2, "at": "q = (0, 0, 1/5)", "equivalent_wavevectors": 2, "frequency_cm-1": 30, "speed_km_per_s": 3.4, "lifetime_ps": 26, "percent_of_heat": 2.1}, {"branch": 2, "at": "q = (0, 1/5, 1/5)", "equivalent_wavevectors": 6, "frequency_cm-1": 49, "speed_km_per_s": 3.6, "lifetime_ps": 8.3, "percent_of_heat": 1.8}, {"branch": 6, "at": "q = (1/5, 1/5, 0)", "equivalent_wavevectors": 6, "frequency_cm-1": 138, "speed_km_per_s": 6.6, "lifetime_ps": 1.8, "percent_of_heat": 1.1}], "heat_capacity_weighted_anharmonic_linewidth_percent_of_frequency": 2.2, "cubic_forces_at_classical_thermal_displacements_percent_of_harmonic": 13, "four_phonon_percent_of_heat_carrying_phonons_scattering": 16, "tunnelling_percent_of_conductivity": 15}, "structure": {"cell": {"a": 9.614, "c": 7.643}, "sites": [["Nd", "3a", 0, 0, 0], ["Fe", "9d", 0.5497, 0, 0], ["B", "3b", 0, 0, 0.5], ["B", "9e", 0.4472, 0, 0.5], ["O", "9e", 0.5906, 0, 0.5], ["O", "9e", 0.8564, 0, 0.5], ["O", "18f", 0.0249, 0.214, 0.1854]], "relaxed_in": "r²SCAN+U (U = 2.5 eV on Fe)", "starting_structure": "a measured one from the Crystallography Open Database"}, "ground_state": {"method": "r²SCAN+U", "program": "our DFT code", "energy_above_hull_meV_per_atom": 15, "magnetic_order_without_4f_moments": "antiferromagnetic"}, "notes_on_the_results": {"notes": ["The conductivity would be 20% higher without four-phonon scattering, and unchanged in the relaxation-time approximation.", "Our own correction for the longest sound waves, which phono3py's mesh samples poorly, gives 9% of the conductivity.", "The grains' walls are taken to scatter every phonon. The conductivity in grains includes 0.56 W/(m K) of tunnelling, which was calculated again with the walls' scattering added to the modes' widths. The values by axis within one grain include tunnelling.", "Tunnelling isn't calculated again for the mean values without four-phonon scattering and with one isotope of each element, but is held at 0.56 W/(m K).", "By the fitted force constants, the lowest optical mode at Γ is 33 cm⁻¹, with 44% of its kinetic energy on Nd, 42% on O (23% on O1 and 15% on O3) and 13% on Fe; and the lowest mode of the waves that double the cell, at q = (1/2, 0, 1/2), is 43 cm⁻¹, with 63% of its kinetic energy on Nd, 23% on O (15% on O3) and 11% on Fe. Under 40 cm⁻¹ the fit can be off by tens of cm⁻¹, and can hide a weak instability. A mode can be low because its atoms are heavy, so these shares needn't show which atom is held most loosely.", "A separate calculation of its harmonic spectrum, by frozen waves, found no imaginary mode at its own wavevectors."]}, "run_times": {"this_property": ["Drawing of randomly displaced supercells: 4 s on 4 vCPUs (Intel Xeon).", "Our DFT code, r²SCAN+U single point, 40 runs (spin-polarised): from 19 s (120 atoms, 4 k-points) to 98 s (200 atoms, 2×2×2 k-mesh) on 16 vCPUs (AMD EPYC), summing to 31 min.", "Our DFT code, PBEsol+U single point (40 atoms, 3×3×3 k-mesh, spin-polarised): 30 s on 4 vCPUs (AMD EPYC).", "Our DFT code, PBEsol+U single point (40 atoms, 108 k-points, spin-polarised): 28 s on 16 vCPUs (AMD EPYC).", "Our DFT code, PBEsol+U relaxation (40 atoms, 3×3×3 k-mesh, spin-polarised, 5 steps): 48 s on 16 vCPUs (AMD EPYC).", "Our DFT code, PBEsol+U single point with band energies, 3 runs (40 atoms, 108 k-points, spin-polarised): from 35 s (bands at 7 k-points) to 77 s (bands at 43 k-points) on 16 vCPUs (AMD EPYC), summing to 2.7 min.", "Our DFT code, PBEsol+U DFPT permittivity and Born charges with their ground state (40 atoms, 50 k-points, 72-point k-mesh for the field's response in a reduced basis, spin-polarised): 7.9 min on 16 vCPUs (AMD EPYC).", "phono3py and FourPhonon, phonon Boltzmann transport with three-phonon scattering and randomly sampled four-phonon processes, after a fit of force constants to given forces (20 atoms, 375 three-phonon q-points): 4.9 min on 16 vCPUs (AMD EPYC).", "Together these used 13 vCPU-hours."]}}